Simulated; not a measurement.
{"formula": "Cs2PtCl4", "space_group": "P4/mmm", "property": "lattice thermal conductivity", "of": {"temperature_K": 600}, "method": {"name": "the phonons' Boltzmann equation with three-phonon, four-phonon and isotope scattering, and wave-like tunnelling between branches, on forces from r²SCAN+rVV10", "program": "The DFT code, phono3py 4.13 and FourPhonon 1.3, with our own scripts for the force constants", "known_error": "In our tests near 300 K, some in PBEsol, crystals that were too anharmonic for this method or had imaginary modes came out at 0.3 to 4 times the measured value."}, "notes": ["The crystal is taken as perfectly ordered, and any mixing of its elements on one kind of site, as in a solid solution, would usually lower the conductivity, and greatly if their masses differ widely.", "Wavevectors q are in the reciprocal axes of the conventional cell.", "The values leave out spin–orbit coupling.", "The remaining notes are on the crystal's structure and ground state.", "In our tests on compounds of Rh, Ir, Pd, Pt or Au with oxygen or a halogen, the gap in r²SCAN+rVV10 was typically 30 to 50% narrower than HSE06's, which may itself be too wide.", "With spin–orbit coupling a gap in r²SCAN+rVV10 is usually too narrow, so it needn't be nearer the real one than the gap without."], "caution": "Some of these results are doubtful; see the notes after them.", "structure": {"cell": {"a": 7.274, "c": 4.703}, "sites": [["Cs", "2e", 0, 0.5, 0.5], ["Pt", "1a", 0, 0, 0], ["Cl", "4j", 0.2251, 0.2251, 0]], "relaxed_in": "r²SCAN+rVV10", "starting_structure": "a calculated one from the Materials Project"}, "values": {"conductivity_W_per_m_K": null}, "ground_state": {"method": "r²SCAN+rVV10", "program": "dft", "energy_above_hull_meV_per_atom": 45, "magnetic_order": "none"}, "notes_on_the_results": {"notes": ["The conductivity isn't settled, since in displacements as large as thermal motion's at 600 K the cubic forces are 35.6% of the harmonic ones, and we trust force constants of the lattice at rest only up to 30%. The fitted force constants give no imaginary phonon.", "Its phonons' widths are on average 15.7% of their frequencies, counting none as over 100%, where we trust this perturbation theory only up to 8%. The solution itself came to 0.45 W/(m K), as a mean over directions. That and the figures below may be far off, and count as no values. In our tests, crystals that were too anharmonic mostly came out at 0.4 to 0.9 times their measured conductivities, but CuI at 4 times. The force constants were fitted to the forces in 98 randomly displaced supercells, with Born charges found by perturbation theory with r²SCAN.", "By direction, the solution came to 0.44 W/(m K) in the plane of a and b, and 0.46 along c.", "The heat capacity is 1.15 MJ/(m³ K). In displacements as large as classical thermal motion's, the cubic forces are 36% of the harmonic ones. The strongest bonds set that figure, which says little of a loosely held atom. Over all the modes, most of which carry little heat, the phonons' widths are on average 15.7% of their frequencies. Four-phonon collisions make 25% of the scattering of those that carry the heat.", "Half of the heat is carried by phonons below 22 cm⁻¹, and nine tenths below 49, in a spectrum that reaches 323 and whose widest gap runs from 191 to 300. Half is carried by free paths of over 7.1 nm, in modes that hold 1.4% of the heat capacity. Half is carried by phonons that are faster than 1.3 km/s, and half by those that live longer than 5.1 ps. These medians follow whichever modes still carry the heat, so more scattering can raise them.", "By frequency, in steps of 10 cm⁻¹ from zero, the shares of the heat are 15, 29, 25, 15, 7 and 4%, with 5% above 60. By branch, counted from the lowest at each wavevector, the first 6 carry 36, 20, 30, 3, 4 and 2%, and the other 15 together 5%.", "These are the 8 modes with the largest shares of the heat on this mesh of 1,815 wavevectors, each with its number of equivalent wavevectors, its frequency, speed and lifetime, and their joint share: branch 3 at q = (1/11, 0, 0), ×4, 10 cm⁻¹, 2.2 km/s, 54 ps, 5.4%; branch 1 at q = (1/11, 0, 1/15), ×8, 7 cm⁻¹, 1.2 km/s, 56 ps, 3.0%; branch 3 at q = (1/11, 0, 1/15), ×8, 16 cm⁻¹, 2.5 km/s, 11 ps, 2.7%; branch 3 at q = (0, 0, 1/15), ×2, 12 cm⁻¹, 2.5 km/s, 37 ps, 2.7%; branch 3 at q = (1/11, 1/11, 0), ×4, 13 cm⁻¹, 2.1 km/s, 22 ps, 1.8%; branch 1 at q = (1/11, 1/11, 0), ×4, 8 cm⁻¹, 1.4 km/s, 50 ps, 1.7%; branch 1 at q = (2/11, 1/11, 1/15), ×16, 13 cm⁻¹, 1.5 km/s, 13 ps, 1.5%; branch 3 at q = (1/11, 1/11, 1/15), ×8, 19 cm⁻¹, 2.4 km/s, 7.8 ps, 1.5%. The modes nearest Γ also stand for the longer waves that the mesh misses, so their shares, and those of the lowest frequencies, depend on the mesh. The four-phonon rates are sampled at random, so the lifetime and share of a mode that is scattered mostly that way can be far off.", "It would be 29% higher without four-phonon scattering, the same with one isotope of each element, and 1% higher by relaxation times. Tunnelling between modes gives 30% of it, or 0.13 W/(m K), which is left out of the shares of the heat above. Our own correction for the longest sound waves, which phono3py's mesh samples poorly, gives 7% of the conductivity. In grains of 100 nm, whose walls scatter every phonon, it is 0.40 W/(m K), or 89% as much. That includes 0.13 W/(m K) of tunnelling, which was calculated again with the walls' scattering added to the modes' widths. Of the heat in those grains, tunnelling aside, half is carried below 24 cm⁻¹ and nine tenths below 51, and the lowest three branches carry 83%. With tunnelling, the conductivity within such a grain is 0.40 W/(m K) along a, 0.40 along b and 0.41 along c. Tunnelling isn't calculated again for the mean values without four-phonon scattering and with one isotope of each element, but is held at 0.13 W/(m K).", "By the fitted force constants, the lowest optical mode at Γ is 57 cm⁻¹, moving the atoms mostly perpendicular to c, with 71% of its kinetic energy on Cs and 21% on Pt; and the lowest mode of the waves that double the cell, at M, is 12 cm⁻¹, moving the atoms mostly perpendicular to c, with 83% of its kinetic energy on Cs and 17% on Cl. Under 40 cm⁻¹ the fit can be off by tens of cm⁻¹, and can hide a weak instability. A mode can be low because its atoms are heavy, so these shares needn't show which atom is held most loosely.", "At 600 K its phonons are strongly damped. Heat then also shifts their frequencies, which is left out, and can change the value by a third or more.", "A separate calculation of its harmonic spectrum, by frozen waves, found no imaginary mode at its own wavevectors.", "The remaining notes are on the crystal's structure and ground state.", "The crystal's relaxation began in space group Cmcm with 14 atoms in the primitive cell, and ended within 0.03 Å of the higher symmetry of space group P4/mmm."]}, "run_times": {"this_property": ["Drawing of randomly displaced supercells: 1 s on 4 vCPUs (AMD EPYC).", "r²SCAN+rVV10 single point, 60 runs: from 5 s (35 atoms, 4 k-points) to 12 s (35 atoms, 6 k-points) on 16 vCPUs (AMD EPYC), summing to 8.2 min.", "r²SCAN+rVV10 single point, 42 runs: from 11 s (21 atoms, 6 k-points) to 20 s (28 atoms, 6 k-points) on 4 vCPUs (AMD EPYC), summing to 11 min.", "r²SCAN DFPT permittivity and Born charges with their ground state (7 atoms, 72 k-points, further k-points of its own for the field's response): 21 s on 4 vCPUs (AMD EPYC).", "phono3py and FourPhonon, phonon Boltzmann transport with three-phonon scattering and randomly sampled four-phonon processes, after a fit of force constants to given forces (7 atoms, 1,815 three-phonon q-points): 3.7 min on 16 vCPUs (AMD EPYC).", "Together these used 3.9 vCPU-hours."]}}